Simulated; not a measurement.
{"formula": "SrNbSbO6", "space_group": "P-31c", "property": "elastic stiffness", "method": {"name": "r²SCAN, from the stresses under strains of about 1% with the atoms relaxed, at 0 K", "program": "dft", "known_error": "In our tests of r²SCAN on semiconductors and insulators without moments, the bulk modulus was typically 6% from the measured one (167 crystals), and the shear modulus 4%, mostly too high (57)."}, "notes": ["The constants are the independent ones, in Voigt's notation, with x along a and y in the plane of a and b.", "The first three moduli are a polycrystal's, as Hill's means of Reuss's and Voigt's bounds, and they give the sound speeds and the Debye temperature. The hydrostatic bulk modulus is a single crystal's, in the limit of zero pressure. The minimum conductivity is Cahill's estimate of what vibrations alone would carry in the same solid fully disordered, at high temperature, and isn't the crystal's.", "An elastically stable crystal can still have unstable vibrations.", "The values leave out spin–orbit coupling.", "The remaining notes are on the crystal's structure and ground state.", "In a wide-gap oxide of Ti, V, Nb, Ta, Mo or W, the gap in r²SCAN is typically 0 to 15% below the measured edge of absorption, by our tests."], "structure": {"cell": {"a": 5.332, "c": 10.628}, "sites": [["Sr", "2b", 0, 0, 0], ["Nb", "2c", "1/3", "2/3", 0.25], ["Sb", "2d", "2/3", "1/3", 0.25], ["O", "12i", 0.0014, 0.3825, 0.6467]], "relaxed_in": "r²SCAN", "starting_structure": "a calculated one from the Alexandria database"}, "values": {"bulk_modulus_GPa": 98.7, "shear_modulus_GPa": 44.1, "young_modulus_GPa": 115, "poisson_ratio": 0.31, "elastically_stable": true, "elastic_constants_GPa": {"C11": 227, "C12": 118, "C13": 53.7, "C33": 98.2, "C44": 38.5, "C15": 16.0}, "density_g_per_cm3": 5.06, "hydrostatic_bulk_modulus_GPa": 86.1, "bulk_modulus_bounds_GPa": [86.1, 111], "shear_modulus_bounds_GPa": [40.2, 48.1], "universal_anisotropy_index": 1.3, "bulk_over_shear_modulus": 2.24, "young_moduli_along_x_y_z_GPa": [144, 144, 81.5], "linear_compressibilities_along_x_y_z_per_TPa": [1.59, 1.59, 8.45], "longitudinal_sound_speed_km_per_s": 5.58, "transverse_sound_speed_km_per_s": 2.96, "mean_sound_speed_km_per_s": 3.3, "debye_temperature_K": 403, "minimum_lattice_thermal_conductivity_W_per_m_K": 1.1}, "ground_state": {"method": "r²SCAN", "program": "dft", "energy_above_hull_meV_per_atom": 58, "magnetic_order": "none"}, "run_times": {"this_property": ["r²SCAN relaxation in a fixed cell for the elastic constants, 5 runs (18 atoms, 75 k-points): from 7 s (1 step) to 17 s (6 steps) on 16 vCPUs (AMD EPYC), summing to 65 s."]}}